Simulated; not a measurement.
{"formula": "C4H12AgNS5", "space_group": "Cc", "property": "Pockels effect", "method": {"name": "r²SCAN perturbation theory for χ⁽²⁾, the Raman tensors and the Born charges, and r²SCAN+rVV10 finite displacements for the vibrations at Γ, in a clamped cell at 0 K and at low optical frequency", "program": "The DFT code, with our own scripts for combining those by Veithen, Gonze and Ghosez's formula", "known_error": "In our tests on ten bulk crystals with gaps over 1.5 eV in r²SCAN, a main entry was typically 16% from the measured one and 0.6 to 1.3 times it, but three or four times off against films of AlN and GaN, and other entries were rougher."}, "notes": ["r is in Voigt's notation, with x along a, y along b and z normal to both. Symmetry gives the entries that aren't listed, and all change sign in the inverted crystal.", "Each largest value is over all polarisations of the light and directions of the field. The field's sense, which isn't given, is the one that makes r positive, and its parts' signs follow that.", "A field E changes the refractive index n by −n³rE/2.", "The groups that contain hydrogen are held in one orientation here. In a real crystal such groups often turn or are disordered, which can average their share of the effect away.", "The electrons' and the ions' parts are given for the six largest entries only.", "The remaining notes are on the crystal's structure and ground state.", "r²SCAN+rVV10 puts Cu's and Ag's filled d levels too high, so such a compound's gap is typically 0.6 to 1.1 eV too narrow, and can close."], "structure": {"cell": {"a": 10.742, "b": 18.007, "c": 7.054, "beta": 124.45}, "sites": [["Ag", "4a", -0.0143, 0.0195, -0.0062], ["C", "4a", 0.0168, 0.3137, 0.0342], ["C", "4a", 0.0463, 0.3159, 0.7156], ["C", "4a", 0.0718, 0.4304, 0.9204], ["C", "4a", 0.2645, 0.3338, 0.1085], ["N", "4a", 0.0997, 0.3487, 0.9444], ["H", "4a", 0.0375, 0.2541, 0.0479], ["H", "4a", 0.06, 0.3373, 0.203], ["H", "4a", 0.0665, 0.2563, 0.738], ["H", "4a", 0.1166, 0.4531, 0.0905], ["H", "4a", 0.1107, 0.3413, 0.6565], ["H", "4a", 0.1319, 0.4542, 0.8517], ["H", "4a", 0.2807, 0.2739, 0.1137], ["H", "4a", 0.3005, 0.355, 0.2769], ["H", "4a", 0.3253, 0.3616, 0.0474], ["H", "4a", 0.3971, 0.174, 0.4148], ["H", "4a", 0.4264, 0.172, 0.0975], ["H", "4a", 0.4505, 0.0603, 0.3049], ["S", "4a", 0.1546, 0.1195, 0.9929], ["S", "4a", 0.178, 0.1482, 0.5345], ["S", "4a", 0.2043, 0.0729, 0.7775], ["S", "4a", 0.3445, 0.4311, 0.6547], ["S", "4a", 0.4501, 0.3314, 0.8072]], "relaxed_in": "r²SCAN+rVV10", "starting_structure": "a calculated one from the Materials Project"}, "values": {"largest_r_pm_per_V": 5.5, "largest_n3r_pm_per_V": 45.8, "largest_n3r_over_the_permittivity_along_the_field_pm_per_V": 8.7, "of_the_largest_r": {"light_polarised": "at θ = 27° from z and φ = 180° from x", "field": "at θ = 32° from z and φ = 180° from x", "electrons_part_pm_per_V": 4.36, "ions_part_pm_per_V": 1.14, "clamped_permittivity_along_the_field": 5.32, "vibrations_that_give_most": [{"frequency_cm-1": 63, "part_pm_per_V": 0.59, "kinetic_energy": "47% on Ag, 30% on S and 15% on C"}, {"frequency_cm-1": 147, "part_pm_per_V": 0.4, "kinetic_energy": "66% on S and 20% on C"}, {"frequency_cm-1": 95, "part_pm_per_V": -0.34, "kinetic_energy": "62% on S and 21% on C"}]}, "of_the_largest_n3r_over_the_permittivity": {"light_polarised": "at θ = 26° from z and φ = 180° from x", "field": "at θ = 43° from z and φ = 180° from x", "refractive_index": 2.027, "r_pm_per_V": 5.4, "electrons_part_pm_per_V": 4.29, "ions_part_pm_per_V": 1.11, "clamped_permittivity_along_the_field": 5.17, "vibrations_that_give_most": [{"frequency_cm-1": 147, "part_pm_per_V": 0.5, "kinetic_energy": "66% on S and 20% on C"}, {"frequency_cm-1": 63, "part_pm_per_V": 0.5, "kinetic_energy": "47% on Ag, 30% on S and 15% on C"}]}, "r_pm_per_V": {"r33": -3.52, "r31": 2.67, "r53": 2.22, "r11": 1.96, "r23": -1.2, "r21": 0.69, "r42": 0.6, "r51": -0.47, "r13": -0.38, "r62": -0.1}, "electrons_parts_pm_per_V": {"r33": -2.14, "r31": 1.9, "r53": 2.15, "r11": 1.24, "r23": 0.61, "r21": 0.82}, "ions_parts_pm_per_V": {"r33": -1.39, "r31": 0.77, "r53": 0.07, "r11": 0.72, "r23": -1.82, "r21": -0.13}, "refractive_indices_for_light_polarised": {"at θ = 66° from z and φ = 0° from x": 1.756, "along b": 1.812, "at θ = 24° from z and φ = 180° from x": 2.028}}, "ground_state": {"method": "r²SCAN+rVV10", "program": "dft", "energy_above_hull_meV_per_atom": 89, "magnetic_order": "none"}, "notes_on_the_results": {"notes": ["The electrons' response keeps r²SCAN's own gap, which is about 2.0 eV on its k-mesh, though a mesh can miss the band edges. The cell is clamped, as above its acoustic resonances, so the part that a piezoelectric strain adds is left out.", "An assumed error of 0.06 eV/Å² in the force constants could change the largest r by about 0.63 pm/V.", "The product n³r is largest for about the same light and field as r.", "With the force constants stiffer by an assumed error of 0.06 eV/Å², the r in the largest n³r over the permittivity would be about 5.19 pm/V. With them as much softer, it could change far more."]}, "run_times": {"this_property": ["r²SCAN DFPT Raman tensors and χ⁽²⁾ with their ground state (46 atoms, 36 k-points, further k-points of its own for the field's response): 9.2 min on 16 vCPUs (Intel Xeon).", "r²SCAN+rVV10 finite-difference Γ-point phonons with their ground state (46 atoms, 36 k-points): 43 min on 16 vCPUs (Intel Xeon).", "r²SCAN DFPT permittivity and Born charges with their ground state (46 atoms, 36 k-points, further k-points of its own for the field's response): 1.9 min on 16 vCPUs (Intel Xeon).", "Together these used 14 vCPU-hours."]}}